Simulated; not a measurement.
{"formula": "DyMo2SbO9", "space_group": "C2/c", "property": "refractive index and optical absorption", "method": {"name": "r²SCAN by independent particles, moved to HSE06's gap, without excitons, local fields, phonons or spin–orbit coupling", "program": "our DFT code", "known_error": "We have no test with 4f electrons held in the core, and in our tests on 54 other crystals with direct gaps over 1.2 eV, it missed the refractive index measured below the gap by 3% on average."}, "notes": ["If p, d or f levels of Sb form a band edge, spin–orbit coupling mixes them, which can brighten a weak or forbidden transition, though not one that parity forbids, and can shrink the spread between polarisations. The 4f electrons of Dy are held in the core, so every transition from or to them is missing, and the real crystal can absorb light below these onsets.", "The onsets share the error of HSE06's gap. In our tests on 35 oxides of early transition metals to which it gave over 4 eV, HSE06's gap was always wider than the measured one, mostly an edge of absorption, by 1.0 eV on average.", "Coordinates of k are in the reciprocal axes of the conventional cell.", "The remaining notes are on the crystal's structure and ground state.", "Dy is calculated as trivalent, with its 4f electrons held in the core, so their moment and levels are left out. Its PAW file is pslibrary's, regenerated with an added f projector that was set by agreement with VASP.", "The gap in r²SCAN is usually too narrow, but the 4f levels that are left out, above all Pr's and Tb's, can really lie inside a wide gap, and make the real one narrower still.", "The ground state's values with spin–orbit coupling are our DFT code's without it, plus the changes that VASP finds in r²SCAN, since our DFT code can't add it with our PAW files that hold 4f electrons in the core."], "structure": {"cell": {"a": 12.901, "b": 14.098, "c": 10.708, "beta": 123.9}, "sites": [["Dy", "4e", 0, 0.1259, 0.25], ["Dy", "4e", 0, 0.6712, 0.25], ["Mo", "8f", 0.1533, 0.1066, 0.0266], ["Mo", "8f", 0.2462, 0.1882, 0.6956], ["Sb", "8f", 0.1352, 0.4821, 0.5345], ["O", "8f", 0.0183, 0.4416, 0.6012], ["O", "8f", 0.0808, 0.0143, 0.8988], ["O", "8f", 0.0831, 0.2141, 0.9339], ["O", "8f", 0.1175, 0.2625, 0.2725], ["O", "8f", 0.1339, 0.0881, 0.1757], ["O", "8f", 0.1401, 0.1651, 0.5042], ["O", "8f", 0.1785, 0.2693, 0.7545], ["O", "8f", 0.1873, 0.4085, 0.9229], ["O", "8f", 0.2135, 0.423, 0.2014]], "relaxed_in": "r²SCAN", "starting_structure": "a calculated one from the Materials Project"}, "values": {"refractive_index_at_long_wavelengths": 2.04, "electronic_permittivity": 4.18, "refractive_index_at_589_nm": 2.1, "refractive_index_at_589_nm_by_polarisation": {"at 60° from c": 2.09, "along b": 2.1, "at 26° from a": 2.13}, "birefringence_at_long_wavelengths": 0.035, "birefringence_at_589_nm": 0.041, "abbe_number": 24, "onset_of_direct_absorption_at_1_per_μm_eV": 4.34, "onset_above_band_gap_eV": 0.12, "onset_of_direct_absorption_at_10_per_μm_eV": 4.56, "direct_absorption_at_589_nm_per_μm": 0, "efficiency_of_an_ideal_solar_cell_0.5_μm_thick_by_direct_absorption_percent": 0.0}, "ground_state": {"method": "r²SCAN", "program": "our DFT code", "energy_above_hull_meV_per_atom": 0, "magnetic_order_without_4f_moments": "none"}, "notes_on_the_results": {"notes": ["Every transition is moved up by 0.78 eV, which makes the least direct gap 4.27 eV, as in HSE06. The band gap in HSE06 is 4.22 eV, and without phonons nothing is absorbed between the two.", "The transition across r²SCAN's least direct gap, at a point near k = (0.35, 0, 0.1), is forbidden or nearly so: its Kane energy 2|p|²/m is under 0.01 eV. The first transition at that point whose mean Kane energy is 1 eV or more lies 1.12 eV higher.", "Some polarisation reaches 1 per μm at 4.31 eV, and at 4.45 eV all of them do, a spread of 0.13 eV. The first polarisation lies along b and the last nearly perpendicular to the ab plane, 90° apart.", "Up to 11 eV, the mean ε₂, smoothed by 0.1 eV, has peaks of 5.8 at 5.8 eV and 4.9 at 8.1 eV."]}, "run_times": {"this_property": ["Our DFT code, HSE06 single point with band energies (52 atoms, 8 k-points, bands at 5 k-points): 6.2 min on 32 vCPUs (AMD EPYC).", "Our DFT code, r²SCAN single point with independent-particle optics (52 atoms, 3×3×3 k-mesh, 442 bands, k·p interpolation between the k-points): 91 s on 16 vCPUs (AMD EPYC).", "Our DFT code, r²SCAN single point with independent-particle optics (52 atoms, 3×3×3 k-mesh, 1 k-point for the optics, 144 empty bands): 57 s on 16 vCPUs (AMD EPYC).", "Together these used 4.0 vCPU-hours."]}}